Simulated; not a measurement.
{"material": "Pd₃In", "family": "alloyed compounds of solder joints and wire bonds", "design": {"compound": "Pd3In", "pad_additive": "none", "pad_percent": 50, "solder_additive": "none", "solder_percent": 20}, "formula": "Pd3In", "started_from": "a structure of the plain compound from a list of calculated crystals, which a learned potential may have relaxed", "space_group_of_that_start": "I4/mmm", "method": "r²SCAN, at 0 K, with the cell and atoms relaxed and without spin–orbit coupling", "check_against_measurements": {"summary": "For plain compounds the change of volume passed its check against diffraction, where differences between two missed by 1.6 percentage points (root mean square, 106 crystals), or 2.1 for those of Fe and Co (19). So did an additive's effect on it in alloys without Fe or Co, missing by 0.8 in 10 series. The heat was compared with calorimetry on 52 crystals, and on 11 additions, whose effects it missed by 3.7 kJ for each mole of atoms, against a bar of 2.5, and the energy above rivals is unchecked.", "properties": {"change of volume": {"bar": "missed, with an error in an additive's effect of 1.01 percentage points in alloys with Fe or Co, the only ones that missed, against a bar of 1 and 1.7 for predicting no change", "least_change_taken_as_resolved": "2.2 percentage points"}, "heat of reaction": {"bar": "missed, with an error in a change of 11 kJ for each mole of atoms, against a bar of 8 and 27 for predicting no change", "least_change_taken_as_resolved": "11.1 kJ/mol of atoms"}}}, "warnings": "The compound is in the lowest of the ordered structures that were tried, which isn't always the one that is known, and it may form only when hot or under pressure. Most measured compounds of Cu, Ni, Fe and Co give out more heat than is calculated, so a positive heat needn't mean that one doesn't form. The rivals are the elements and a list of binary compounds, calculated in the same way, with no solid solutions or ternary compounds. Phonons aren't tested.", "volume_change_on_forming_from_the_solid_elements_percent": -10.07, "heat_of_formation_kJ_per_mole_of_atoms": -49.42, "energy_above_its_rivals_kJ_per_mole_of_atoms": -7.73, "rivals_lowest_mixture_by_shares_of_the_atoms": {"Pd": 0.25, "Pd2In": 0.75}, "largest_move_of_an_atom_on_relaxing_angstrom": 0.01, "largest_strain_of_the_cells_shape_percent": 0.0, "passes_the_test_of_stability": true, "test_of_stability": "On relaxing, no atom moves by over 0.6 Å and the cell's shape strains by at most 12%. The crystal also lies at most 5 kJ for each mole of atoms above its rivals, or, if the compound without additives already lies above its own rivals, at most 5 kJ more than that.", "volume_cubic_angstrom_per_atom": 15.971, "density_g_per_cm3": 11.283, "structure_before_relaxing": {"cell_angstrom": [[-2.0608, 2.0608, 7.7402], [2.0608, -2.0608, 7.7402], [2.0608, 2.0608, -7.7402]], "symbols": ["In", "In", "Pd", "Pd", "Pd", "Pd", "Pd", "Pd"], "fractional_positions": [[0.87549, 0.87549, 0.0], [0.12451, 0.12451, 0.0], [0.5, -0.0, 0.5], [0.0, 0.5, 0.5], [0.25, 0.75, 0.5], [0.75, 0.25, 0.5], [0.62639, 0.62639, 0.0], [0.37361, 0.37361, 0.0]]}, "structure_after_relaxing": {"cell_angstrom": [[-2.0415, 2.0415, 7.664], [2.0415, -2.0415, 7.664], [2.0415, 2.0415, -7.664]], "symbols": ["In", "In", "Pd", "Pd", "Pd", "Pd", "Pd", "Pd"], "fractional_positions": [[0.87497, 0.87497, 0.0], [0.12503, 0.12503, 0.0], [0.5, 0.0, 0.5], [0.0, 0.5, 0.5], [0.25, 0.75, 0.5], [0.75, 0.25, 0.5], [0.62605, 0.62605, 0.0], [0.37395, 0.37395, 0.0]]}, "unused_percentage": "Where the design's additive is \"none\", nothing is added, and the percentage beside it has no effect.", "run_times": ["r²SCAN relaxation of the cell, 2 runs (8 atoms): 35 to 64 s each on 16 vCPUs (AMD EPYC, Intel Xeon).", "r²SCAN bands in the DFT code (8 atoms): 68 s on 16 vCPUs (Intel Xeon)."]}